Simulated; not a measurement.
{"formula": "CaMgCu10", "space_group": "Pmmm", "property": "Bader charges", "method": {"name": "r²SCAN, with Bader's analysis of the density", "program": "our DFT code", "known_error": "In our tests on over 100 crystals, our DFT code's and VASP's mean charges of an element differed by 0.01 e in the median, and by about 0.3 e at most, in perchlorates, where our DFT code's match a calculation with all the electrons."}, "notes": ["Sites are numbered by element in the order of the structure's list, and are given only where an element's atoms differ by 0.05 e or more.", "A Bader charge is not an oxidation state: in a salt it's usually smaller, and in an alloy it also counts how the atoms share the space.", "Our own script averages the atoms' charges, and gives any maximum of the density on a bond between two like atoms of a non-metal or metalloid to those atoms.", "Electrons between the atoms, as in an electride, count as an atom's unless the density has a maximum there."], "structure": {"cell": {"a": 4.031, "b": 4.93, "c": 8.539}, "sites": [["Ca", "1a", 0, 0, 0], ["Mg", "1g", 0, 0.5, 0.5], ["Cu", "1d", 0.5, 0, 0.5], ["Cu", "1f", 0.5, 0.5, 0], ["Cu", "2q", 0, 0, 0.3429], ["Cu", "2r", 0, 0.5, 0.1796], ["Cu", "4v", 0.5, 0.2519, 0.2552]], "relaxed_in": "r²SCAN", "starting_structure": "a calculated one from the Alexandria database"}, "values": {"mean_charges_e": {"Ca": 1.39, "Mg": 1.59, "Cu": -0.3}, "charges_of_unlike_sites_e": {"Cu1": -0.24, "Cu2": -0.27, "Cu3": -0.37, "Cu4": -0.36, "Cu5": -0.26}, "mean_basin_volumes_Å3": {"Ca": 13.1, "Mg": 6.7, "Cu": 15.0}}, "ground_state": {"method": "r²SCAN", "program": "our DFT code", "energy_above_hull_meV_per_atom": 28, "magnetic_order": "none"}, "run_times": {"this_property": ["Our DFT code, r²SCAN single point with Bader charges (12 atoms, 504 k-points): 55 s on 4 vCPUs (AMD EPYC)."]}}